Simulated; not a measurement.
{"formula": "Na4MnSbO6", "space_group": "P1", "property": "effective masses", "method": {"name": "r²SCAN+U without spin–orbit coupling or phonons, as the bare bands' conductivity masses, averaged over each edge's carriers at 300 K", "program": "The DFT code and BoltzTraP2 26.3.1"}, "notes": ["A carrier's mass is the harmonic mean over directions.", "The distance to the next band is the least at one k-point, among the states within 0.1 eV of the edge.", "A density-of-states mass is that of one band with both spins which would hold as many carriers.", "The moments are held in their order, which a real crystal may have lost at 300 K. Another order, even of nearly the same energy, can halve or double a heavy mass.", "These masses can depend strongly on the U, and with the same U two codes differed by a quarter in one of our tests. Real carriers in such a crystal may hop as small polarons, which are left out.", "Coordinates of k are in the reciprocal axes of the conventional cell.", "The remaining notes are on the crystal's structure and ground state.", "In our tests on oxides, the gap in r²SCAN with a U missed measured ones by 0.5 eV on average, and was about as often too wide as too narrow.", "r²SCAN+U can choose the wrong magnetic order, or give one to a crystal that really has none."], "caution": "Some of these results are doubtful; see the notes after them.", "structure": {"cell": {"a": 5.379, "b": 5.383, "c": 5.673, "alpha": 71.73, "beta": 80.33, "gamma": 61.81}, "sites": [["Na", "1a", 0, 0, 0], ["Na", "1a", 0.0079, 0.4928, 0.4991], ["Na", "1a", 0.3116, 0.8399, 0.5039], ["Na", "1a", 0.6786, 0.1569, 0.4914], ["Mn", "1a", 0.3388, 0.3355, 0.9994], ["Sb", "1a", 0.6709, 0.6727, 0.9985], ["O", "1a", -0.0001, 0.3085, 0.1943], ["O", "1a", 0.3745, 0.5546, 0.2025], ["O", "1a", 0.3755, 0.0673, 0.8034], ["O", "1a", 0.6253, 0.444, 0.7968], ["O", "1a", 0.649, 0.8948, 0.2243], ["O", "1a", 0.9732, 0.729, 0.7734]], "relaxed_in": "r²SCAN+U (U = 1.7 eV on Mn)", "starting_structure": "a guess, made by putting other elements into another crystal's structure, and relaxing or resizing it with learned potentials"}, "values": {"electron_mass_mₑ": 5.9, "electron_masses_by_direction_mₑ": {"at 26° from [1−1−1]": 4.1, "at 15° from a": 5.6, "at 21° from the normal to the ab plane": 12}, "electron_density_of_states_mass_mₑ": 3.6, "effective_density_of_conduction_states_at_300_K_per_cm3": 1.7e+20, "conduction_bottom_at": "zone-boundary point k = (0.5, 0.5, 0.5)", "distance_to_the_next_conduction_band_of_its_spin_eV": 2.08, "distance_to_the_conduction_bottom_of_the_other_spin_eV": 0.92, "hole_mass_mₑ": 4.7, "hole_masses_by_direction_mₑ": {"at 8° from [1−10]": 2.0, "at 9° from [110]": 14, "at 12° from the normal to the ab plane": 15}, "hole_density_of_states_mass_mₑ": 5.9, "effective_density_of_valence_states_at_300_K_per_cm3": 3.6e+20, "valence_top_at": "near k = (0.12, 0.12, 0.34)", "distance_to_the_next_valence_band_of_its_spin_eV": 1.23, "distance_to_the_valence_top_of_the_other_spin_eV": 1.48}, "ground_state": {"method": "r²SCAN+U", "program": "dft", "energy_above_hull_meV_per_atom": 6, "magnetic_order": "ferromagnetic", "kind_of_order_is_decided_in_this_method": false}, "notes_on_the_results": {"notes": ["The gap of these bands, 1.38 eV, is well under HSE06's, 2.85, but HSE06 can overstate the gaps of such compounds, so either may be the nearer.", "The remaining notes are on the crystal's structure and ground state.", "The magnetic order is undecided, since the lowest states are too close to rank with confidence.", "The gap depends on the order: in r²SCAN+U and on the same k-points, another state, with opposed spins and no net moment, has a gap that is 0.18 eV wider."], "on_the_method": {"known_error": "We have no test on magnets or on bands as narrow as its electrons' and holes', whose masses depend strongly on the functional and the U, and whose real carriers often hop as small polarons."}}, "run_times": {"this_property": ["r²SCAN+U single point with band energies, 5 runs (12 atoms, 336 k-points, spin-polarised): from 31 s (bands at 226 k-points) to 70 s (bands at 320 k-points) on 16 vCPUs, summing to 4.1 min.", "BoltzTraP2, band interpolation and Boltzmann transport (12 atoms, 2 bands, 489 irreducible k-points): 4 s on 4 vCPUs (AMD EPYC).", "Together these used 66 vCPU-minutes."]}}